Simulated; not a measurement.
{"formula": "Cs3RbCo2Cl8", "space_group": "P-3m1", "property": "electric field gradients and quadrupole couplings", "method": {"name": "r²SCAN+U+rVV10 (U = 2.3 eV on Co)", "program": "dft", "known_error": "In our tests on 74 crystals, none a known magnet or with a U, 83 quadrupole couplings lay typically 10% from the measured ones, but small ones can be far off, and in four salts with nearly degenerate d orbitals Fe's Mössbauer splittings were mostly 1.6 to 3 times too large."}, "notes": ["The gradients are for atoms at rest. Vzz is the tensor's principal value of largest size. A coupling is the size of eQVzz/h, for the isotope's tabulated quadrupole moment Q (Stone, IAEA, INDC(NDS)-0833, 2021). A site's number counts its element's sites in the structure's order.", "The gradients are those of the magnetic state, whose order, uneven filling of the orbitals or slight distortion can give a site a gradient or an asymmetry that the structure's symmetry forbids. Where it makes a site's atoms differ, the largest is given. An NQR line leaves out the hyperfine field of that order, which would split it.", "The remaining notes are on the crystal's structure and ground state.", "In our tests on five chlorides and bromides, the gap in r²SCAN with a U was up to 1.5 eV too narrow.", "r²SCAN+U+rVV10 can choose the wrong magnetic order, or give one to a crystal that really has none."], "caution": "The crystal's structure or ground state is in some doubt; see the notes after the results.", "values": {"sites": {"Cs1": {"Vzz_1e21_V_per_m2": -4.62, "asymmetry": 0.0, "isotope": "133Cs", "quadrupole_coupling_size_MHz": 0.383, "highest_NQR_line_MHz": 0.082}, "Cs2": {"Vzz_1e21_V_per_m2": -4.42, "asymmetry": 0.0, "isotope": "133Cs", "quadrupole_coupling_size_MHz": 0.366, "highest_NQR_line_MHz": 0.078}, "Rb": {"Vzz_1e21_V_per_m2": -4.07, "asymmetry": 0.0, "isotope": "87Rb", "quadrupole_coupling_size_MHz": 13.1, "highest_NQR_line_MHz": 6.56}, "Co": {"Vzz_1e21_V_per_m2": 0.97, "asymmetry": 0.0, "isotope": "59Co", "quadrupole_coupling_size_MHz": 9.84, "highest_NQR_line_MHz": 2.11}, "Cl1": {"Vzz_1e21_V_per_m2": 9.46, "asymmetry": 0.0, "Vzz_axis": "along c (towards a neighbouring Co)", "isotope": "35Cl", "quadrupole_coupling_size_MHz": 18.7, "highest_NQR_line_MHz": 9.34}, "Cl2": {"Vzz_1e21_V_per_m2": 6.9, "asymmetry": 0.1, "Vzz_axis": "towards a neighbouring Co", "isotope": "35Cl", "quadrupole_coupling_size_MHz": 13.6, "highest_NQR_line_MHz": 6.83}}}, "structure": {"cell": {"a": 7.493, "c": 9.747}, "sites": [["Cs", "1a", 0, 0, 0], ["Cs", "2d", "1/3", "2/3", 0.3711], ["Rb", "1b", 0, 0, 0.5], ["Co", "2d", "1/3", "2/3", 0.8071], ["Cl", "2d", "1/3", "2/3", 0.0355], ["Cl", "6i", 0.1742, 0.8258, 0.709]], "relaxed_in": "r²SCAN+U+rVV10 (U = 2.3 eV on Co)", "starting_structure": "a calculated one from the Alexandria database"}, "ground_state": {"method": "r²SCAN+U+rVV10", "program": "dft", "energy_above_hull_meV_per_atom": 59, "magnetic_order": "antiferromagnetic", "kind_of_order_is_decided_in_this_method": false}, "notes_on_the_results": {"notes": ["By Löwdin's projections, Cl1's p orbital along the axis of Vzz holds 1.75 electrons, and the two across it 1.92 each on average; Cl2's p orbital along the axis of Vzz holds 1.81 electrons, and the two across it 1.90 each on average. These counts move charge from anions to cations, so they compare only between sites with like neighbours, and to about 0.03 electron. In our tests an imbalance of under 0.2 electron followed the gradient poorly.", "The remaining notes are on the crystal's structure and ground state.", "The magnetic order is undecided, since the lowest states are too close to rank with confidence.", "The gap depends on the order: in r²SCAN+U+rVV10 and on the same k-points, another state, with a net moment of 6.0 μB per formula unit, has a gap that is 0.09 eV narrower.", "The electrons with a U may settle in several states, and this is the lowest that a search found in this cell."]}, "run_times": {"this_property": ["r²SCAN+U+rVV10 single point with electric field gradients (14 atoms, 100 k-points, spin-polarised): 51 s on 16 vCPUs (Intel Xeon).", "r²SCAN+U+rVV10 single point (14 atoms, 100 k-points, spin-polarised): 50 s on 16 vCPUs (Intel Xeon).", "Together these used 27 vCPU-minutes."]}}